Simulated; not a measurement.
{"formula": "Ba5Pt2Au", "space_group": "Cmcm", "property": "relaxed structure and formation energy", "method": {"name": "r²SCAN", "program": "our DFT code", "known_error": "On alloys and other crystals with few anions or none in our tests, it missed measured formation enthalpies by 0.05 eV per atom and volumes by 1.5% on average. Its competing phases and elements may have used any of our builds. Put on one zero, their energies agreed within 0.13 meV per atom in nine of ten, but about one magnetic run in fifty ended in another state."}, "notes": ["A learned potential took the relaxation's first steps, and DFT finished it. No distortion of lower symmetry was looked for, except any that an order of spins or orbitals brings, so the crystal may be unstable against one.", "The values with spin–orbit coupling rest on a further run, with no atom moved. All the others leave it out. In our tests on six compounds, our DFT code and VASP differed by 0.01 eV per atom on average in the coupling's effect on the formation energy.", "The hull is built from a list of measured and predicted phases of these elements, in the same method. Most of those were relaxed by a learned potential and then loosely by DFT, which in a few left the potential's cell as it was.", "In our tests the cohesive energies of 22 transition metals missed by 0.4 eV per atom on average, and a compound carries its elements' errors in proportion.", "The states at the Fermi level are averaged over about 0.1 eV.", "A label such as Ba1 counts that element's sites, in the structure's order.", "The formation energy is relative to bcc Ba, fcc Pt and fcc Au.", "Our list of phases has no other structure of this formula, so none was compared."], "structure": {"cell": {"a": 6.332, "b": 14.846, "c": 15.45}, "sites": [["Ba", "4c", 0, 0.2332, 0.25], ["Ba", "8f", 0, 0.0495, 0.6165], ["Ba", "8f", 0, 0.3288, 0.5586], ["Pt", "8f", 0, 0.1484, 0.0572], ["Au", "4c", 0, 0.7791, 0.25]], "relaxed_in": "r²SCAN", "before_relaxation": {"source": "a calculated one from the Alexandria database", "space_group": "Cmcm", "cell": {"a": 6.401, "b": 14.94, "c": 15.636}, "sites": [["Ba", "4c", 0, 0.2323, 0.25], ["Ba", "8f", 0, 0.0505, 0.6165], ["Ba", "8f", 0, 0.3295, 0.5575], ["Pt", "8f", 0, 0.149, 0.0578], ["Au", "4c", 0, 0.7773, 0.25]]}}, "values": {"formation_energy_eV_per_atom": -0.677, "energy_above_hull_meV_per_atom": 63, "cohesive_energy_eV_per_atom": 3.8, "band_gap_eV": 0.0, "states_at_fermi_level_per_eV_per_atom": 0.41, "unenhanced_sommerfeld_coefficient_mJ_per_K2_per_mol_of_atoms": 0.96, "density_g_per_cm3": 5.83, "volume_Å3_per_atom": 45.39, "magnetic_order": "none", "formation_energy_with_spin_orbit_eV_per_atom": -0.637, "band_gap_with_spin_orbit_eV": 0.0, "states_at_fermi_level_with_spin_orbit_per_eV_per_atom": 0.41, "dimensions_of_bonding": 3, "is_polar": false, "nearest_neighbours_Å": {"Ba–Pt": 3.06, "Ba–Au": 3.24}, "neighbours": {"Ba1": "2 Pt at 3.23 Å and 2 Au at 3.24 Å", "Ba2": "2 Pt at 3.06 and 3.08 Å and 1 Au at 3.27 Å", "Ba3": "3 Pt (2 at 3.18 and 1 at 3.22 Å) and 1 Au at 3.36 Å", "Pt": "6 Ba at 3.06 to 3.23 Å [octahedron, angles 79 to 101°]", "Au": "6 Ba (2 at 3.24, 2 at 3.27 and 2 at 3.36 Å)"}, "shortest_distances_of_other_pairs_Å": {"Ba–Ba": 3.89}, "lowest_mixture_of_other_formulas": [{"formula": "Ba2Pt", "space_group": "R-3m", "share_of_atoms": 0.75, "formation_energy_eV_per_atom": -0.723, "structure_is_from": "Alexandria"}, {"formula": "BaAu", "space_group": "Pnma", "share_of_atoms": 0.25, "formation_energy_eV_per_atom": -0.789, "structure_is_from": "the Materials Project"}], "energy_above_that_mixture_meV_per_atom": 63}, "notes_on_the_results": {"notes": ["No lower state came from starting with parallel spins."]}, "run_times": {"relaxation_and_ground_state": ["The learned potential PET-MAD, first guess at the structure, which DFT may not use (16 atoms): 13 s on 4 vCPUs (AMD EPYC).", "Our DFT code, r²SCAN single point, 2 runs (16 atoms): 23 s (48 k-points, light settings) and 97 s (16 k-points, spin-polarised) on 4 vCPUs (AMD EPYC).", "Our DFT code, r²SCAN single point, 2 runs (16 atoms, 48 k-points, spin-polarised, light settings): 23 to 51 s each on 16 vCPUs.", "Our DFT code, r²SCAN relaxation, 2 runs (16 atoms): 31 s (144 k-points, 2 steps) and 40 s (72 k-points, 6 steps) on 16 vCPUs (Intel Xeon).", "Our DFT code, r²SCAN single point with band energies (16 atoms, 80 k-points, bands at 84 k-points): 41 s on 16 vCPUs (Intel Xeon).", "Our DFT code, r²SCAN single point with density of states (16 atoms, 24 k-points, 192-point k-mesh for the density of states): 25 s on 16 vCPUs (Intel Xeon).", "Our DFT code, r²SCAN+SOC single point with density of states (16 atoms, 24 k-points, 192-point k-mesh for the density of states): 62 s on 16 vCPUs (Intel Xeon).", "Together these used 82 vCPU-minutes."]}}